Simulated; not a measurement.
{"formula": "Y3ScMg", "space_group": "C2/m", "property": "magnetic moments under pressure", "method": {"name": "r²SCAN, from cells of slightly less and more volume with the shape and atoms relaxed, at 0 K", "program": "dft", "known_error": "In our tests of r²SCAN on three strongly magnetic metals, the net moment's fall with pressure was within 12% of the measured one in two of them, but three times too small in YFe₂, and in 29 crystals whose d ln m/d ln V was 1 or more, another meta-GGA found no magnetic order in half, and typically differed by a factor of two in the rest."}, "notes": ["The remaining notes are on the crystal's structure and ground state.", "r²SCAN can give a metal moments that are too large, or that the real one lacks, and can choose the wrong order."], "values": {"log_moment_slope_with_log_volume": 0.69, "hydrostatic_bulk_modulus_GPa": 42.7}, "structure": {"cell": {"a": 12.807, "b": 3.549, "c": 14.023, "beta": 110.61}, "sites": [["Y", "4i", 0.0118, 0, 0.3833], ["Y", "4i", 0.1211, 0, 0.9773], ["Y", "4i", 0.3856, 0, 0.794], ["Sc", "4i", 0.2906, 0, 0.4214], ["Mg", "4i", 0.3316, 0, 0.2017]], "relaxed_in": "r²SCAN", "starting_structure": "a calculated one from the Alexandria database"}, "ground_state": {"method": "r²SCAN", "program": "dft", "energy_above_hull_meV_per_atom": 60, "magnetic_order": "antiferromagnetic"}, "notes_on_the_results": {"notes": ["With 2% less and more volume (steps of 0.02 in ln V), and the shape and atoms relaxed, in the same magnetic order, the pressure changes by +0.88 and −0.83 GPa, which is a bulk modulus of 42.7 GPa. Each 1% of volume changes a by 0.31%, b by 0.39% and c by 0.30%, and the angles too.", "The integral of the spin density's size, which is 0.50 μB per atom, changes by −1.49% when squeezed and by +1.26% when stretched, so d ln m/d ln V is 0.69."]}, "run_times": {"this_property": ["r²SCAN relaxation in a fixed cell, 7 runs (20 atoms, 160 k-points, spin-polarised): from 1.7 min (1 step) to 5.2 min (4 steps) on 16 vCPUs, summing to 23 min."]}}